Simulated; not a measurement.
{"material": "Im-3m V(100) on Pm-3m TbMg(100)", "family": "joints between two conductors", "design": {"substrate": "TbMg", "film": "V", "fit": 1}, "method": "One abrupt interface between two stoichiometric slabs in vacuum, at 0 K, with the film strained to the substrate. Indices are on the axes of each space group's standard setting. Each crystal was relaxed beforehand in r²SCAN+rVV10 in VASP. The learned potential PET-MAD ranked its faces and endings, and with D3 chose the arrangement, and but for magnetic metals and some other magnets set the film's thinning and inner displacements and each slab's far face, which DFT holds as they are. r²SCAN+rVV10 in our DFT code (PAW, 480 eV, dipole correction) relaxed up to 6 Å on each side of the interface, and the same atoms of each slab alone, for up to three pairs of endings. The values are those of the pair with the highest work of separation less the cost of its two cuts, which is the potential's less what the bare slabs gain in DFT.", "check_against_measurements": {"summary": "The works were compared with published values for 30 pairs. The 6 pairs of solid elements, whose values rest on estimated surface energies, were 0.27 J/m² off (root mean square), but the 24 of a metal on a carbide, nitride or boride, mostly measured as liquid drops and then raised by 28% (the median by which the solid metals' calculated surface energies exceed their liquids' measured surface tensions), were 1.3 J/m² too high on average, and their differences hardly beat predicting none (1.15 against 1.26 J/m²). The work functions of 41 faces, nearly all of elements, were 0.31 eV off, and 0.11 eV too low on average. Works between other compounds, and the distance, are unchecked. About a fifth of the library was added after this comparison: most of its magnets, ordered alloys and semimetals, every crystal of over 24 atoms, and those with Pr, Nd or a noble gas.", "properties": {"work of separation": {"bar": "missed, with an error in a change of 1.18 J/m², against a bar of 0.45 and 1.44 for predicting no change", "least_change_taken_as_resolved": "1.45 J/m²"}, "contact potential": {"bar": "missed, with an error in a change of 0.41 eV, against a bar of 0.30 and 0.82 for predicting no change", "least_change_taken_as_resolved": "0.45 eV"}}}, "known_limit": "Where our DFT code holds a lanthanide's 4f shell in the core, it uses pslibrary's PAW files with an added f projector. That projector was set by agreement with VASP, so a repeat in VASP isn't wholly independent.", "warnings": ["V is taken to have no magnetic order, and so has no spin here, whether or not r²SCAN would give it a moment.", "The 4f electrons of Tb are held in the core, as for a trivalent atom, by pslibrary's PAW files with an added f projector that was set by agreement with VASP.", "Nothing tests how far the two crystals would react in time, or whether this interface could be grown. Other faces, endings or oxygen contents can give very different values."], "substrate": {"formula": "TbMg", "space_group": "Pm-3m", "lattice_lengths_A": [3.788, 3.788, 3.788], "face": "(100)", "cells_in_the_ending": 1, "outer_planes_before_relaxing": "Tb, Mg at 1.9 Å", "on_the_relaxed_bare_face": "each element's outermost atom lies at a depth of 0.0 Å for Tb and 1.8 Å for Mg", "bare_work_function_eV": 2.91}, "film": {"formula": "V", "space_group": "Im-3m", "lattice_lengths_A": [2.979, 2.979, 2.979], "face": "(100)", "cells_in_the_ending": 1, "outer_planes_before_relaxing": "V, V at 1.5 Å, V at 3.0 Å", "note": "The lattice lengths are the unstrained crystal's, and the bare levels the strained film's.", "bare_work_function_eV": 3.79}, "fit": "8 cells of V(100) on 5 of TbMg(100), with [011] along [012], in 71.8 Å² and 104 atoms; the film is strained by +0.5% and +0.5% in the plane and −0.4% along its normal", "values": {"work_of_separation_J_per_m2": 2.68, "shortest_distance_across_A": 2.72, "contact_potential_eV": 0.88}, "standard_errors": {}, "definitions": {"work_of_separation_J_per_m2": "The energy to part the interface into two relaxed slabs, with the film still strained.", "shortest_distance_across_A": "The shortest distance between an atom of the substrate and one of the film.", "contact_potential_eV": "The film's work function less the substrate's, on the bare faces that join."}, "search": ["the learned potential PET-MAD, with D3's dispersion, relaxed 32 placings of 2 pairs of endings, and has a work of separation of 2.75 J/m² for this one", "TbMg ends, before relaxing and in one cell of its face, in Tb, Mg at 1.9 Å", "the potential has no spin, and was given Y in place of Tb"], "other_endings": ["in the same DFT with TbMg ending in Mg, Tb at 1.9 Å, which ranks 0.64 J/m² behind: contact potential +0.20 eV and work of separation 2.05 J/m², with a bare work function of 3.59 eV for TbMg and V–Mg nearest across (its joined cell's furthest atom, of V, moved 0.60 Å)"], "bonding": "shortest distance across 2.72 Å (V–Tb, the film's atom first); contacts within 1.17 times their covalent radii and 0.7 Å of both atoms' shortest: V–Tb 23.7 per nm² at 2.72–3.55 Å", "structure": {"cell_A": [[3.788, 7.577, 0.0], [-7.577, 3.788, 0.0], [0.0, 0.0, 40.32]], "symbols": "Mg Tb Mg Tb Mg Tb Mg Tb Mg Tb Mg Tb Mg Tb Mg Tb Mg Tb Mg Tb Mg Tb Mg Tb Mg Tb Mg Tb Mg Tb Mg Tb Mg Tb Mg Tb Mg Tb Mg Tb V V V V V V V V V V V V V V V V V V V V V V V V V V V V V V V V V V V V V V V V V V V V V V V V V V V V V V V V V V V V V V V V", "substrate_atoms": 40, "positions_from_the_learned_potential_A": [[-1.89, 5.68, 7.35], [-3.79, 3.79, 9.3], [-1.89, 5.68, 11.22], [-3.79, 3.79, 13.1], [-1.89, 5.68, 14.99], [-3.76, 3.8, 16.9], [-1.79, 5.61, 18.75], [-3.77, 4.03, 20.76], [-1.89, 9.47, 7.35], [-3.79, 7.58, 9.3], [-1.89, 9.47, 11.22], [-3.79, 7.58, 13.1], [-1.89, 9.47, 14.99], [-3.8, 7.57, 16.91], [-1.83, 9.56, 18.75], [-3.81, 7.55, 20.45], [-5.68, 5.68, 7.35], [3.79, 7.58, 9.3], [-5.68, 5.68, 11.22], [0.0, 0.0, 13.1], [-5.68, 5.68, 14.99], [3.75, 7.56, 16.88], [-5.79, 5.57, 18.79], [-3.75, 11.07, 20.81], [1.89, 5.68, 7.35], [-0.0, 3.79, 9.3], [1.9, 5.68, 11.22], [-0.0, 3.79, 13.1], [1.89, 5.68, 14.99], [0.02, 3.76, 16.89], [1.8, 5.78, 18.77], [0.24, 3.84, 20.79], [-1.89, 1.89, 7.35], [-0.0, 7.58, 9.3], [-1.89, 1.89, 11.22], [-0.0, 7.58, 13.1], [-1.89, 1.89, 14.99], [-0.01, 7.62, 16.89], [-1.86, 1.87, 19.03], [-0.29, 7.58, 20.77], [-0.95, 8.48, 32.97], [-3.79, 2.8, 31.65], [-0.95, 8.49, 30.16], [-2.85, 9.43, 28.64], [-0.97, 8.48, 27.19], [-2.83, 9.43, 25.65], [-0.92, 8.34, 24.19], [-2.55, 9.14, 22.7], [-2.85, 4.69, 32.97], [-1.9, 6.59, 31.65], [-2.85, 4.7, 30.16], [-4.74, 5.64, 28.64], [-2.85, 4.72, 27.19], [-4.77, 5.66, 25.65], [-3.02, 4.67, 24.19], [-5.05, 5.93, 22.68], [-0.01, 5.64, 32.97], [0.94, 7.54, 31.65], [-0.0, 5.64, 30.16], [-1.9, 6.59, 28.64], [-0.01, 5.65, 27.17], [-1.92, 6.58, 25.65], [-0.0, 5.65, 24.01], [-2.19, 6.32, 22.68], [2.83, 6.59, 32.97], [-0.01, 0.91, 31.65], [2.84, 6.59, 30.16], [0.94, 7.54, 28.64], [2.84, 6.58, 27.2], [0.93, 7.49, 25.74], [2.99, 6.64, 24.19], [1.38, 7.57, 22.94], [-1.9, 1.85, 32.97], [-0.95, 3.75, 31.65], [-1.9, 1.86, 30.16], [-3.79, 2.8, 28.64], [-1.9, 1.86, 27.26], [-3.85, 2.81, 25.74], [-1.91, 1.86, 24.5], [-3.75, 2.37, 22.94], [0.94, 2.8, 32.97], [1.89, 4.7, 31.65], [0.94, 2.8, 30.16], [-0.95, 3.75, 28.64], [0.96, 2.81, 27.2], [-0.95, 3.81, 25.74], [0.9, 2.97, 24.19], [-1.42, 3.73, 22.95], [-3.8, 7.54, 32.97], [-2.85, 9.43, 31.65], [-3.79, 7.54, 30.16], [1.89, 4.7, 28.64], [-3.79, 7.54, 27.18], [1.9, 4.72, 25.66], [-3.8, 7.54, 24.17], [2.19, 4.98, 22.71], [-5.69, 3.75, 32.97], [-4.74, 5.64, 31.65], [-5.69, 3.75, 30.16], [-0.0, 0.91, 28.64], [-5.69, 3.75, 27.17], [0.04, 0.91, 25.74], [-5.71, 3.76, 24.0], [-0.1, 1.39, 22.93]], "relaxed_positions_A": [[-1.89, 5.68, 7.35], [-3.79, 3.79, 9.3], [-1.89, 5.68, 11.22], [-3.79, 3.79, 13.1], [-1.89, 5.68, 14.99], [-3.76, 3.8, 16.87], [-1.8, 5.6, 18.73], [-3.8, 4.08, 20.72], [-1.89, 9.47, 7.35], [-3.79, 7.58, 9.3], [-1.89, 9.47, 11.22], [-3.79, 7.58, 13.1], [-1.89, 9.47, 14.99], [-3.79, 7.57, 16.92], [-1.82, 9.56, 18.73], [-3.79, 7.56, 20.5], [-5.68, 5.68, 7.35], [3.79, 7.58, 9.3], [-5.68, 5.68, 11.22], [0.0, 0.0, 13.1], [-5.68, 5.68, 14.99], [3.76, 7.56, 16.87], [-5.76, 5.58, 18.74], [-3.77, 11.05, 20.73], [1.89, 5.68, 7.35], [-0.0, 3.79, 9.3], [1.9, 5.68, 11.22], [0.0, 3.79, 13.1], [1.89, 5.68, 14.99], [0.01, 3.75, 16.87], [1.8, 5.76, 18.73], [0.3, 3.8, 20.72], [-1.89, 1.89, 7.35], [-0.0, 7.58, 9.3], [-1.89, 1.89, 11.22], [0.0, 7.58, 13.1], [-1.89, 1.89, 14.99], [-0.01, 7.61, 16.87], [-1.89, 1.89, 18.95], [-0.31, 7.55, 20.72], [-0.96, 8.5, 32.93], [-3.8, 2.82, 31.6], [-0.96, 8.5, 30.11], [-2.85, 9.45, 28.59], [-0.98, 8.5, 27.15], [-2.85, 9.44, 25.6], [-0.92, 8.37, 24.14], [-2.58, 9.23, 22.7], [-2.85, 4.71, 32.93], [-1.9, 6.61, 31.6], [-2.85, 4.71, 30.11], [-4.74, 5.66, 28.59], [-2.85, 4.74, 27.15], [-4.74, 5.68, 25.6], [-2.99, 4.68, 24.14], [-5.02, 5.88, 22.7], [-0.01, 5.66, 32.93], [0.94, 7.55, 31.6], [-0.01, 5.66, 30.11], [-1.9, 6.61, 28.59], [-0.01, 5.66, 27.13], [-1.92, 6.61, 25.6], [-0.01, 5.66, 24.07], [-2.11, 6.35, 22.7], [2.83, 6.61, 32.93], [-0.01, 0.92, 31.6], [2.83, 6.61, 30.11], [0.94, 7.55, 28.59], [2.84, 6.58, 27.15], [0.91, 7.5, 25.71], [2.97, 6.65, 24.14], [1.36, 7.63, 22.87], [-1.91, 1.87, 32.93], [-0.96, 3.77, 31.6], [-1.9, 1.87, 30.11], [-3.8, 2.82, 28.59], [-1.9, 1.87, 27.22], [-3.85, 2.84, 25.71], [-1.9, 1.87, 24.42], [-3.71, 2.41, 22.87], [0.94, 2.82, 32.93], [1.88, 4.71, 31.6], [0.94, 2.82, 30.11], [-0.96, 3.77, 28.59], [0.97, 2.82, 27.15], [-0.93, 3.82, 25.71], [0.9, 2.96, 24.14], [-1.37, 3.7, 22.87], [-3.8, 7.55, 32.93], [-2.85, 9.45, 31.6], [-3.8, 7.56, 30.11], [1.89, 4.71, 28.59], [-3.8, 7.55, 27.12], [1.9, 4.71, 25.6], [-3.8, 7.56, 24.05], [2.11, 4.98, 22.7], [-5.69, 3.77, 32.93], [-4.75, 5.66, 31.6], [-5.69, 3.77, 30.11], [-0.01, 0.92, 28.59], [-5.69, 3.77, 27.13], [0.04, 0.9, 25.71], [-5.69, 3.77, 24.06], [-0.1, 1.35, 22.87]], "largest_force_eV_per_A": 0.025}, "run_times": ["structure search with the learned potential PET-MAD and D3 (104 atoms): 137 s on 16 vCPUs (AMD EPYC).", "r²SCAN+rVV10 relaxation of a slab in our DFT code, 5 runs (40 to 104 atoms): 25 to 615 s each on 16 vCPUs (AMD EPYC, Intel Xeon).", "r²SCAN+rVV10 single point of a slab in our DFT code, 5 runs (40 to 104 atoms): 16 to 531 s each on 16 vCPUs (AMD EPYC, Intel Xeon)."]}